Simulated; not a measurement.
{"formula": "CH6MnN10", "space_group": "P2_1/c", "property": "magnetocrystalline anisotropy and orbital moments", "method": {"name": "r²SCAN with spin–orbit coupling, in the projected form, by second variation, without the spins' canting", "program": "dft", "known_error": "On insulators with first-row d³ or high-spin d⁵ ions in our tests, it missed the measured anisotropy by up to 0.35 meV per magnetic atom. On eight of those in the DFT code, second variation missed by up to 0.13 meV, which was half of that crystal's measured value, and gave the wrong sign for one with a tiny anisotropy. r²SCAN has no unique form for spins that can tilt. On 60 random magnets with small cells, in the DFT code but with older PAW data and coarser k-meshes, the spin–orbit part in its multicollinear form, which we trust less, differed from the projected form's by a median of 21%, and had the other sign for 6."}, "notes": ["The anisotropy is for 0 K, and includes the dipolar energy.", "The remaining notes are on the crystal's structure and ground state.", "r²SCAN makes azides too stable beside N₂. So an azide can seem stable though the real one would release energy by giving off N₂.", "Without a U, the gap in r²SCAN+rVV10 of a compound with moments on an open d shell can be several times too narrow.", "r²SCAN+rVV10 can choose the wrong magnetic order, or give one to a crystal that really has none."], "caution": "Some of these results are doubtful; see the notes after them.", "values": {"anisotropy_constant_MJ_per_m3": 0.0083, "anisotropy_energy_meV_per_magnetic_atom": 0.0097, "easy_axis": "[1 0 0.26]", "hard_axis": "[1 0 −0.47]", "direction_is_clear_of_the_known_error": false}, "structure": {"cell": {"a": 6.05, "b": 6.921, "c": 18.27, "beta": 101.86}, "sites": [["Mn", "4e", 0.1329, 0.2441, 0.3829], ["C", "4e", 0.3978, 0.2107, 0.666], ["N", "2a", 0, 0, 0], ["N", "2c", 0, 0, 0.5], ["N", "4e", 0.034, 0.5363, 0.2665], ["N", "4e", 0.0722, -0.0098, 0.4452], ["N", "4e", 0.1102, 0.0665, 0.2852], ["N", "4e", 0.1554, 0.0824, 0.9857], ["N", "4e", 0.1752, 0.5003, 0.3196], ["N", "4e", 0.2292, 0.6941, 0.6448], ["N", "4e", 0.3686, 0.7503, 0.6142], ["N", "4e", 0.4951, 0.7331, 0.9], ["N", "4e", 0.491, 0.1937, 0.4167], ["H", "4e", 0.2366, 0.1371, 0.6484], ["H", "4e", 0.3485, 0.6875, 0.3841], ["H", "4e", 0.3714, 0.1465, 0.1873], ["H", "4e", 0.4574, 0.6003, 0.9194], ["H", "4e", 0.3984, 0.195, 0.0572], ["H", "4e", 0.5112, 0.1275, 0.7084]], "relaxed_in": "r²SCAN+rVV10", "starting_structure": "a measured one from the Crystallography Open Database"}, "ground_state": {"method": "r²SCAN+rVV10", "program": "dft", "energy_above_hull_meV_per_atom": 297, "magnetic_order": "antiferromagnetic"}, "notes_on_the_results": {"notes": ["In the calculated order, spins are opposed in all of the Mn–Mn pairs at 5.92 Å and in all at 6.02 Å. The real crystal's pattern can be another.", "Spin–orbit coupling is added to the collinear state by second variation. In r²SCAN the spin moments within atomic spheres are Mn ±4.03 μB. Without spin–orbit coupling, and on a rough k-mesh, the gap is about 2.8 eV.", "The easiest direction comes out as [1 0 0.26]. Spins along b cost 0.0097 meV per magnetic atom more, and along [1 0 −0.47], the hardest, 0.0128. The barrier between the first two is K = 0.0083 MJ/m³. K is less than semilocal functionals usually miss by in an insulator, so which direction is easier isn't settled.", "In meV per magnetic atom, the energy along b less that along [1 0 0.26] is made of +0.0149 from spin–orbit coupling in second variation and −0.0052 from the dipolar fields between the atoms (without a sample's shape). Half the change in each element's spin–orbit energy is Mn +0.0077, C +0.0000, N +0.0072, H +0.0000. That splits what two elements cause together equally between them, and would add up to the first part if second order were exact.", "Orbital moments projected on orthogonalised (Löwdin) atomic orbitals are all under 0.002 μB.", "The dipolar part is summed over the spin density of the run without spin–orbit coupling. It leaves out each atom's field on itself, taking an atom to be all the points that lie nearest to it.", "In its projected form, r²SCAN sees the spin density only along the direction that is being tested, so a tilt of the spins away from that direction has no exchange field. Symmetry lets the spins cant when they lie along some of these directions. The projected form leaves out the energy of that canting, which can exceed the whole anisotropy, and reverse its sign. Second variation in the multicollinear form, which includes canting but can also give an ion a false anisotropy, above all one of spin ½, would make the whole energy along b less that along [1 0 0.26] +0.0124 meV per magnetic atom, in place of +0.0097.", "The finest k-mesh has 64 points, with a smearing of 0.05 eV. The directions are compared by their free energies at that smearing. The PAW data and the cutoff, of 561 eV, are the defaults of the DFT code.", "The remaining notes are on the crystal's structure and ground state.", "Its volume ends 7% smaller than in the measured structure from which it began."]}, "run_times": {"this_property": ["r²SCAN single point (144 atoms, 8 k-points, spin-polarised): 19 s on 16 vCPUs (Intel Xeon).", "NumPy and SciPy, dipolar sum over the spin density: 88 s on 16 vCPUs (Intel Xeon).", "r²SCAN single point with force-theorem magnetic anisotropy, continued from the converged state, 3 runs (144 atoms, 8 k-points, spin-polarised): from 1.9 min to 7.3 min (64-point k-mesh for the non-self-consistent bands) on 16 vCPUs (Intel Xeon), summing to 15 min.", "Together these used 4.5 vCPU-hours."]}}